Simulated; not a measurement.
{"formula": "Ta2Fe3Si", "space_group": "P6_3/mmc", "property": "Bader charges", "method": {"name": "r²SCAN, with Bader's analysis of the density", "program": "our DFT code", "known_error": "In our tests on over 100 crystals, our DFT code's and VASP's mean charges of an element differed by 0.01 e in the median, and by about 0.3 e at most, in perchlorates, where our DFT code's match a calculation with all the electrons."}, "notes": ["A Bader charge is not an oxidation state: in a salt it's usually smaller, and in an alloy it also counts how the atoms share the space.", "Our own script averages the atoms' charges, and gives any maximum of the density on a bond between two like atoms of a non-metal or metalloid to those atoms.", "Electrons between the atoms, as in an electride, count as an atom's unless the density has a maximum there.", "The values leave out spin–orbit coupling.", "The remaining notes are on the crystal's structure and ground state.", "r²SCAN can give a metal moments that are too large, or that the real one lacks, and can choose the wrong order."], "structure": {"cell": {"a": 4.802, "c": 7.917}, "sites": [["Ta", "4f", "1/3", "2/3", 0.0625], ["Fe", "6h", 0.8298, 0.6596, 0.25], ["Si", "2a", 0, 0, 0]], "relaxed_in": "r²SCAN", "starting_structure": "a calculated one from the Open Quantum Materials Database"}, "values": {"mean_charges_e": {"Ta": 0.93, "Fe": -0.38, "Si": -0.71}, "mean_basin_volumes_Å3": {"Ta": 14.4, "Fe": 12.0, "Si": 14.2}}, "ground_state": {"method": "r²SCAN", "program": "our DFT code", "energy_above_hull_meV_per_atom": 0, "magnetic_order": "antiferromagnetic"}, "run_times": {"this_property": ["Our DFT code, r²SCAN single point with Bader charges (12 atoms, 700 k-points, spin-polarised): 43 s on 16 vCPUs (AMD EPYC)."]}}